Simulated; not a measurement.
{"formula": "Ba2AuIn2", "space_group": "Amm2", "property": "Bader charges", "method": {"name": "r²SCAN, with Bader's analysis of the density", "program": "our DFT code", "known_error": "In our tests on over 100 crystals, our DFT code's and VASP's mean charges of an element differed by 0.01 e in the median, and by about 0.3 e at most, in perchlorates, where our DFT code's match a calculation with all the electrons."}, "notes": ["Sites are numbered by element in the order of the structure's list, and are given only where an element's atoms differ by 0.05 e or more.", "A Bader charge is not an oxidation state: in a salt it's usually smaller, and in an alloy it also counts how the atoms share the space.", "Our own script averages the atoms' charges, and gives any maximum of the density on a bond between two like atoms of a non-metal or metalloid to those atoms.", "Electrons between the atoms, as in an electride, count as an atom's unless the density has a maximum there.", "The values leave out spin–orbit coupling."], "structure": {"cell": {"a": 4.391, "b": 4.919, "c": 15.593}, "sites": [["Ba", "2a", 0, 0, 0], ["Ba", "2a", 0, 0, 0.2444], ["Au", "2b", 0.5, 0, 0.4194], ["In", "2b", 0.5, 0, 0.6184], ["In", "2b", 0.5, 0, 0.8233]], "relaxed_in": "r²SCAN", "starting_structure": "a calculated one from the Alexandria database"}, "values": {"mean_charges_e": {"Ba": 1.19, "Au": -1.1, "In": -0.64}, "charges_of_unlike_sites_e": {"In1": -0.87, "In2": -0.4}, "mean_basin_volumes_Å3": {"Ba": 29.5, "Au": 33.9, "In": 37.8}}, "ground_state": {"method": "r²SCAN", "program": "our DFT code", "energy_above_hull_meV_per_atom": 107, "magnetic_order": "none"}, "run_times": {"this_property": ["Our DFT code, r²SCAN single point with Bader charges (5 atoms, 576 k-points): 30 s on 4 vCPUs (Intel Xeon)."]}}